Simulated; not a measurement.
{"formula": "Re2O4Cl5", "space_group": "P1", "property": "refractive index and optical absorption", "method": {"name": "r²SCAN+rVV10 by independent particles, moved to HSE06's gap, without excitons, local fields, phonons or spin–orbit coupling", "program": "dft", "known_error": "We have no test on magnets, and in our tests on 54 other crystals with direct gaps over 1.2 eV, it missed the refractive index measured below the gap by 3% on average."}, "notes": ["In a magnet one shift for all transitions is crude, and those within an ion's own shell, which colour many such crystals, are missing. If p, d or f levels of Re form a band edge, spin–orbit coupling mixes them, which can brighten a weak or forbidden transition, though not one that parity forbids, and can shrink the spread between polarisations.", "Spin–orbit coupling, which is left out, may change the gap and this spectrum.", "The onsets rest on HSE06's gap, which is too narrow in such crystals, and leave out excitons, which lower a real edge and so take back much of that error, or reverse it. In our two tests, that gap lay 0.3 and 0.4 eV above the measured edge of absorption.", "Coordinates of k are in the reciprocal axes of the conventional cell.", "The remaining notes are on the crystal's structure and ground state.", "r²SCAN+rVV10 can choose the wrong magnetic order, or give one to a crystal that really has none."], "caution": "The crystal's structure or ground state is in some doubt; see the notes after the results.", "structure": {"cell": {"a": 5.776, "b": 5.838, "c": 7.603, "alpha": 70.55, "beta": 80.14, "gamma": 86.19}, "sites": [["Re", "1a", 0, 0, 0], ["Re", "1a", 0.3357, 0.4797, 0.5611], ["O", "1a", 0.0886, 0.5588, 0.4629], ["O", "1a", 0.2623, 0.299, 0.7935], ["O", "1a", 0.4683, 0.7333, 0.5523], ["O", "1a", 0.814, 0.7908, 0.1465], ["Cl", "1a", 0.1292, 0.1473, 0.209], ["Cl", "1a", 0.3409, 0.7778, 0.9923], ["Cl", "1a", 0.5779, 0.2847, 0.4046], ["Cl", "1a", 0.7539, 0.3314, 0.9267], ["Cl", "1a", 0.9595, 0.9533, 0.7173]], "relaxed_in": "r²SCAN+rVV10", "starting_structure": "a calculated one from the Materials Project"}, "values": {"refractive_index_at_long_wavelengths": 2.02, "electronic_permittivity": 4.07, "refractive_index_at_589_nm": 2.11, "refractive_index_at_589_nm_by_polarisation": {"at 55° from b": 2.0, "at 26° from c": 2.14, "at 41° from b": 2.17}, "birefringence_at_long_wavelengths": 0.126, "birefringence_at_589_nm": 0.175, "abbe_number": null, "onset_of_direct_absorption_at_1_per_μm_eV": 2.83, "onset_above_band_gap_eV": 0.6, "onset_of_direct_absorption_at_10_per_μm_eV": 3.7, "direct_absorption_at_589_nm_per_μm": 0, "efficiency_of_an_ideal_solar_cell_0.5_μm_thick_by_direct_absorption_percent": 3.6}, "ground_state": {"method": "r²SCAN+rVV10", "program": "dft", "energy_above_hull_meV_per_atom": 6, "magnetic_order": "ferromagnetic", "kind_of_order_is_decided_in_this_method": false}, "notes_on_the_results": {"notes": ["Every transition is moved up by 1.09 eV, which makes the least direct gap 2.80 eV, as in HSE06. The band gap in HSE06 is 2.23 eV, and without a phonon or the flip of a spin nothing is absorbed between the two.", "The transition across r²SCAN+rVV10's least direct gap, at the zone-boundary point k = (0, 0.5, 0), is weak: its Kane energy 2|p|²/m is 0.04 eV, as a mean over polarisations. No transition at that point up to 3.0 eV higher has a mean Kane energy of 1 eV.", "Some polarisation reaches 1 per μm at 2.80 eV, and each has done so by 3.40 eV. But they don't all reach it at once until 3.82 eV.", "Up to 10 eV, the mean ε₂, smoothed by 0.1 eV, has 7 peaks, of which the lowest in energy and the most prominent are 0.24 at 3.0 eV, 3.9 at 3.8 eV, 3.7 at 6.7 eV and 4.7 at 8.0 eV.", "The mean index rises by 0.0827 from 656 to 486 nm, for an Abbe number of 13.4, which doesn't count, since with the flip of a spin the crystal could absorb some of that light across its band gap.", "Sunlight (AM1.5G) offers 10.1 mA/cm² above the band gap of 2.23 eV, of which a film 500 nm thick on a mirror, with no reflection at its front, absorbs 2.1 by direct transitions. With only the radiative loss of a perfect absorber with that gap, a film's efficiency would be 3.6%.", "The remaining notes are on the crystal's structure and ground state.", "The magnetic order is undecided, since the lowest states are too close to rank with confidence.", "The gap depends on the order: in r²SCAN+rVV10 and on the same k-points, another state, with opposed spins and no net moment, has a gap that is 0.06 eV wider.", "Where a spin is spread over several atoms, as here, the gap in r²SCAN+rVV10 was typically about half of HSE06's in our tests."]}, "run_times": {"this_property": ["HSE06 single point with band energies (11 atoms, 32 k-points, bands at 6 k-points, spin-polarised): 40 s on 16 vCPUs (AMD EPYC).", "r²SCAN+rVV10 single point with independent-particle optics (11 atoms, 196 k-points, 101 bands, k·p interpolation between the k-points, spin-polarised): 76 s on 16 vCPUs (AMD EPYC).", "r²SCAN+rVV10 single point with independent-particle optics (11 atoms, 196 k-points, 1 k-point for the optics, 29 empty bands, spin-polarised): 63 s on 16 vCPUs (AMD EPYC).", "Together these used 48 vCPU-minutes."]}}